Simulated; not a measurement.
{"material": "amorphous Ti₆₀Ta₃₅Al₅ oxide", "family": "amorphous high-κ oxides", "design": {"base": "Ti", "second": "Ta", "second_percent": 35, "third": "Al", "third_percent": 5, "fourth": null, "fourth_percent": 0, "nitrogen": 0}, "nominal_atomic_percent": {"Al": 1.59, "O": 68.25, "Ta": 11.11, "Ti": 19.05}, "method": "One cell of this glass, which learned potentials quenched from the melt and DFT then relaxed. One cell's values scatter about the glass's. Springs kept the hot anions from pairing. So fast a quench leaves more disorder than a real glass has, and the composition may really crystallise or unmix. VASP then calculated the cells in r²SCAN+rVV10 at one k-point, without spin. A cell counts as relaxed if no force is over 0.15 eV/Å. A learned potential proposes how the ions follow a strain or a field, and directions in which it slides are pinned. That can leave one cell's modulus a fifth too high. The moduli are Voigt's averages, an upper bound. Neighbours are counted within 1.32 times the cation's usual distance to its three nearest anions, and their means are over the cations. The mean bond length averages each kind of bond's median. The formation energy is from the elements' crystals and molecules, whose runs had their own cutoff and k-meshes, with no correction. The electrons' responses are plain r²SCAN's. The spectrum is of independent electrons on a finer mesh, with the empty bands raised by HSE06's shift. Tauc's line is fitted where α is 30,000 to 200,000 per cm, and no gap is given where it ends well below the cells' lowest transitions. The index is at 633 nm, from ε∞ in a finite field, with that spectrum's dispersion.", "check_against_measurements": {"summary": "Against measurements on dense films and bulk glasses of oxides and oxynitrides, this method's mean error, and its root-mean-square error in a change, were: density 1% low and 5% (45 cases); Young's modulus 18% low and 21% (29 cases); index 1% high and 3% (34 cases); dielectric constant κ 3% low and 37% (76 cases); Tauc gap 13% low and 23% (31 cases, and 1 with no value). Over amorphous materials of all sorts, they were 1% high and 2% for 50 bond lengths, and 1% high and 13% for 53 coordination numbers. No formation energy or thermal conductivity was compared.", "properties": {"density": {"bar": "met", "least_change_taken_as_resolved": "12%"}, "Young's modulus": {"bar": "missed, with an error in a change of 21% (23% among films), against a bar of 11% and 64% for predicting no change", "least_change_taken_as_resolved": "26%"}, "refractive index": {"bar": "missed, with an error in a change of 4.1% among films, against a bar of 3.5% and 19% for predicting no change", "least_change_taken_as_resolved": "7%"}, "dielectric constant κ": {"bar": "missed, with an error in a change of 37% (45% among films), against a bar of 15% and 90% for predicting no change", "least_change_taken_as_resolved": "57%"}, "Tauc gap": {"bar": "missed, with an error in a change of 23%, against a bar of 9% and 39% for predicting no change", "least_change_taken_as_resolved": "26%"}, "mean bond length": {"bar": "missed, with an error in a change of 2.7% among films, against a bar of 2% and 22% for predicting no change", "least_change_taken_as_resolved": "4%"}, "mean coordination number": {"bar": "missed, with an error in a change of 13% (15% among films), against a bar of 10% and 69% for predicting no change", "least_change_taken_as_resolved": "17%"}}}, "atoms_in_the_cell": {"Al": 1, "O": 67, "Ta": 11, "Ti": 19}, "density_g_per_cm3": 5.614, "youngs_modulus_gpa": 107.914, "mean_coordination": 5.516, "mean_bond_length_angstrom": 1.929, "formation_energy_ev_per_atom": -3.189, "static_dielectric_constant": 23.709, "refractive_index": 2.283, "tauc_gap_ev": 4.223, "bulk_modulus_gpa": 88.426, "shear_modulus_gpa": 41.614, "electronic_dielectric_constant": 4.945, "hse06_gap_between_levels_at_gamma_ev": 4.228, "failures": [], "structure_from_the_learned_potential": {"cubic_cell_side_angstrom": 10.612, "positions_angstrom": {"Al": [[2.456, 0.92, 1.618]], "O": [[2.027, 8.325, 6.219], [9.162, 9.772, 3.152], [8.529, 6.063, 0.876], [1.417, 6.117, 4.684], [5.549, 8.399, 5.987], [6.398, 2.923, 4.479], [5.674, 0.733, 6.396], [3.055, 2.924, 5.616], [9.731, 10.555, 5.731], [3.677, 5.761, 6.151], [4.619, 7.959, 1.62], [2.464, 4.608, 2.234], [0.176, 8.978, 7.92], [4.432, 4.476, 3.605], [7.851, 9.59, 7.29], [3.265, 10.434, 6.768], [5.702, 2.498, 1.61], [3.156, 9.926, 1.488], [10.232, 3.783, 1.566], [1.448, 0.806, 4.877], [8.163, 7.294, 6.57], [10.027, 9.408, 0.036], [7.878, 1.973, 6.931], [1.898, 4.877, 7.653], [3.113, 1.94, 2.86], [2.257, 7.182, 2.517], [3.379, 6.086, 0.352], [7.908, 3.94, 2.452], [5.833, 10.286, 0.84], [3.718, 9.895, 4.203], [5.773, 9.601, 8.597], [5.785, 1.648, 9.293], [6.319, 10.23, 3.799], [8.063, 0.377, 9.407], [0.56, 6.672, 10.198], [3.28, 9.332, 9.512], [0.902, 3.584, 4.002], [2.385, 7.245, 8.351], [8.065, 0.582, 1.45], [10.509, 6.405, 7.072], [8.354, 7.334, 9.067], [7.696, 4.785, 7.51], [1.26, 9.12, 3.56], [10.516, 1.737, 10.072], [5.791, 6.585, 7.575], [2.921, 2.495, 8.05], [9.57, 4.688, 9.35], [8.885, 3.679, 5.329], [4.339, 7.131, 3.913], [4.11, 4.86, 8.844], [9.609, 1.794, 3.975], [0.347, 2.277, 6.796], [1.613, 3.965, 10.012], [7.638, 8.272, 1.069], [1.449, 0.49, 8.219], [9.57, 5.704, 3.776], [6.714, 5.574, 5.057], [0.718, 0.741, 2.027], [7.937, 2.625, 0.012], [7.449, 7.843, 3.643], [10.304, 7.512, 1.985], [2.701, 1.543, 0.046], [5.759, 5.566, 1.857], [9.911, 7.97, 4.922], [5.481, 3.749, 7.063], [5.789, 7.594, 9.944], [6.809, 5.029, 10.101]], "Ta": [[8.821, 4.205, 0.389], [6.686, 0.604, 8.013], [7.442, 9.581, 2.434], [2.188, 9.292, 7.964], [9.78, 3.797, 3.457], [2.146, 1.404, 6.527], [1.765, 6.472, 6.48], [3.786, 5.933, 2.275], [9.509, 8.856, 6.6], [0.122, 0.114, 3.651], [2.145, 5.713, 9.637]], "Ti": [[2.77, 3.436, 3.655], [3.239, 8.78, 2.885], [5.165, 6.639, 5.447], [3.545, 4.015, 7.212], [9.044, 5.9, 8.056], [4.662, 9.058, 0.102], [6.528, 1.442, 0.399], [8.263, 6.738, 4.674], [9.748, 7.615, 0.315], [9.372, 0.485, 0.017], [5.922, 5.0, 8.492], [5.167, 10.031, 5.239], [6.756, 8.087, 8.108], [6.124, 3.751, 2.852], [9.463, 1.902, 5.936], [7.067, 3.635, 5.977], [0.58, 7.333, 3.524], [6.704, 6.611, 0.632], [1.598, 2.176, 9.505]]}}, "structure_relaxed_by_dft": {"cubic_cell_side_angstrom": 10.575, "positions_angstrom": {"Al": [[2.453, 0.912, 1.636]], "O": [[1.837, 8.36, 6.212], [9.069, 9.766, 3.145], [8.518, 6.022, 0.829], [1.422, 6.08, 4.662], [5.561, 8.362, 5.974], [6.402, 2.887, 4.451], [5.631, 0.735, 6.352], [3.075, 2.908, 5.608], [9.758, 10.461, 5.745], [3.657, 5.751, 6.129], [4.647, 7.933, 1.642], [2.469, 4.58, 2.225], [0.141, 8.968, 8.041], [4.437, 4.473, 3.612], [7.855, 9.536, 7.252], [3.238, 10.382, 6.787], [5.67, 2.528, 1.582], [3.165, 9.888, 1.512], [10.255, 3.768, 1.577], [1.428, 0.837, 4.863], [8.095, 7.253, 6.515], [9.987, 9.429, 0.083], [7.851, 1.942, 6.894], [1.839, 4.886, 7.62], [3.145, 1.921, 2.867], [2.243, 7.157, 2.477], [3.411, 6.093, 0.352], [7.915, 3.91, 2.427], [5.831, 10.244, 0.818], [3.649, 9.852, 4.243], [5.74, 9.562, 8.531], [5.762, 1.655, 9.232], [6.244, 10.181, 3.753], [8.037, 0.39, 9.36], [0.579, 6.69, 10.144], [3.245, 9.297, 9.528], [0.918, 3.567, 4.02], [2.441, 7.233, 8.285], [8.008, 0.603, 1.442], [10.436, 6.54, 7.026], [8.334, 7.304, 9.003], [7.662, 4.747, 7.474], [1.255, 9.051, 3.566], [10.471, 1.806, 10.087], [5.752, 6.533, 7.524], [2.895, 2.516, 8.033], [9.573, 4.668, 9.276], [8.874, 3.66, 5.339], [4.301, 7.115, 3.915], [4.081, 4.853, 8.811], [9.569, 1.771, 3.973], [0.353, 2.292, 6.803], [1.629, 3.981, 10.008], [7.652, 8.235, 1.004], [1.425, 0.525, 8.227], [9.548, 5.673, 3.753], [6.692, 5.533, 5.009], [0.732, 0.724, 2.061], [7.926, 2.613, 0.009], [7.373, 7.789, 3.555], [10.242, 7.504, 1.957], [2.713, 1.547, 0.066], [5.766, 5.545, 1.857], [9.831, 7.938, 4.853], [5.447, 3.725, 7.029], [5.774, 7.558, 9.888], [6.791, 4.994, 10.054]], "Ta": [[8.857, 4.17, 0.382], [6.673, 0.595, 7.959], [7.372, 9.533, 2.388], [2.131, 9.271, 7.985], [9.752, 3.744, 3.463], [2.142, 1.397, 6.518], [1.761, 6.477, 6.451], [3.795, 5.912, 2.272], [9.527, 8.734, 6.621], [0.115, 0.049, 3.668], [2.158, 5.717, 9.601]], "Ti": [[2.772, 3.416, 3.65], [3.223, 8.736, 2.904], [5.17, 6.594, 5.432], [3.524, 4.013, 7.17], [9.005, 5.866, 8.011], [4.639, 9.012, 0.116], [6.494, 1.458, 0.381], [8.23, 6.721, 4.614], [9.697, 7.63, 0.28], [9.32, 0.531, 0.029], [5.891, 4.962, 8.466], [5.137, 9.989, 5.212], [6.709, 8.056, 8.027], [6.121, 3.744, 2.844], [9.466, 1.845, 5.927], [7.063, 3.584, 5.961], [0.554, 7.254, 3.481], [6.695, 6.582, 0.609], [1.599, 2.194, 9.503]]}}, "run_times": ["melt and quench on the learned potential PET-MAD-S 1.6 (with VASP's single points, to correct its pressure), 6 runs (97 to 104 atoms): 6,521 to 12,531 s each on 4 vCPUs (AMD EPYC).", "r²SCAN+rVV10 relaxation in VASP, 6 runs (97 to 104 atoms): 453 to 2,421 s each on 16 vCPUs (AMD EPYC, Intel Xeon).", "r²SCAN response to a field in VASP, 4 runs (97 to 104 atoms): 1,641 to 2,781 s each on 16 vCPUs (AMD EPYC).", "r²SCAN+rVV10 force constants in VASP, 4 runs (97 to 104 atoms): 668 to 816 s each on 16 vCPUs (AMD EPYC, Intel Xeon).", "r²SCAN+rVV10 elastic constants in VASP, 6 runs (97 to 104 atoms): 1,071 to 1,735 s each on 16 vCPUs (AMD EPYC, Intel Xeon).", "HSE06 levels in VASP, 4 runs (97 to 104 atoms): 276 to 391 s each on 16 vCPUs (AMD EPYC).", "r²SCAN optical spectrum in VASP, 4 runs (97 to 104 atoms): 768 to 981 s each on 16 vCPUs (AMD EPYC)."]}